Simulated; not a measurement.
{"formula": "Zr5Si1.5Ir1.5", "space_group": "P6_3/mcm", "property": "random alloy", "of": {"alloy": "Zr5(Si1-xIrx)3", "x": 0.5}, "method": {"name": "r²SCAN on a special quasirandom cell of 64 atoms, at 0 K and without the entropy of mixing", "program": "The DFT code, and icet 4.0 for the arrangement", "known_error": "We have no test on such alloys, and in our tests on eight alloys of two metals, the mixing energy missed the measured or fitted one by 17 meV per atom on average, and by 48 in Cu–Au."}, "notes": ["The distances are means over each shared site's 11 nearest atoms.", "The formation energy is relative to ω-Zr (lower in r²SCAN than its usual form), fcc Ir and diamond Si."], "caution": "Some of these results are doubtful; see the notes after them.", "structure": {"cell": {"a": 8.016, "c": 5.596}, "sites": [["Zr", "4d", "1/3", "2/3", 0], ["Zr", "6g", 0.2461, 0, 0.25], [{"Si": 0.5, "Ir": 0.5}, "6g", 0.6076, 0, 0.25]], "relaxed_in": "r²SCAN", "starting_structure": "one between the relaxed Zr5Si3 and Zr5Ir3, both begun in the structure of Zr5Si3, which is a measured one from the Crystallography Open Database"}, "values": {"mixing_energy_meV_per_atom": 60.7, "interaction_parameter_eV_per_shared_site": 0.647, "formation_energy_eV_per_atom": -0.781, "net_spin_moment_μB_per_atom": 0.0, "density_g_per_cm3": 8.39, "volume_Å3_per_atom": 19.46, "volume_above_vegards_law_percent": 0.8, "mean_nearest_neighbour_distances_Å": {"Zr–Si": 2.87, "Zr–Ir": 2.87, "Si–Si": 3.36, "Si–Ir": 3.36, "Ir–Ir": 3.12}}, "ground_state": {"method": "r²SCAN", "program": "dft", "energy_above_hull_meV_per_atom": 77}, "notes_on_the_results": {"notes": ["Among measured and predicted phases the hull is of Zr5Ir3 (P6_122), Zr3Si2 (P4/mbm) and Zr2Si (I4/mcm), and lies 16 meV per atom below the end members in this structure, from which the mixing energy is taken.", "The mixing energy takes the end members on the cell's own k-points, and would be 61.2 meV per atom with them on their usual meshes. In our tests on small cells of metals, the k-points left errors of up to 4 meV per atom in the mixing energy.", "Neither end member was found to have moments, and the cell was started with parallel spins on Ir. Another cell, which was started without spin, gave a mixing energy of 60.7 meV per atom, at x = 0.5. No other start was tried, so a lower state may exist.", "The cell ended with next to no moment.", "The structure is the supercell's average, in Zr5Si3's symmetry, and the atoms lie up to 0.25 Å from its sites. A learned potential took the relaxation's first steps, and DFT finished it."]}, "run_times": {"this_property": ["r²SCAN single point, 9 runs (16 atoms): from 9 s (175 k-points, light settings) to 72 s (175 k-points, spin-polarised, light settings) on 4 vCPUs, summing to 3.3 min.", "r²SCAN single point, 4 runs: from 18 s (16 atoms, 441 k-points) to 32 s (32 atoms, 100 k-points, spin-polarised, light settings) on 16 vCPUs, summing to 1.7 min.", "r²SCAN relaxation (16 atoms, 175 k-points, 4 steps): 18 s on 4 vCPUs (Intel Xeon 6975P-C).", "r²SCAN single point with band energies (16 atoms, 175 k-points, bands at 96 k-points): 31 s on 4 vCPUs (AMD EPYC).", "The learned potential PET-MAD, first guess at the structure, which DFT may not use (16 atoms): 11 s on 4 vCPUs (AMD EPYC).", "r²SCAN single point, 16 runs (16 atoms): from 24 s (175 k-points, light settings) to 98 s (300 k-points) on 4 vCPUs, summing to 14 min.", "r²SCAN single point, 8 runs: from 9 s (16 atoms, 175 k-points, spin-polarised, light settings) to 5.5 min (64 atoms, 75 k-points) on 16 vCPUs, summing to 14 min.", "r²SCAN relaxation, 8 runs: from 6 s (16 atoms, 80 k-points, spin-polarised, 2 steps) to 19 min (64 atoms, 40 k-points, spin-polarised, 6 steps) on 16 vCPUs, summing to 47 min.", "r²SCAN single point with band energies (16 atoms, 175 k-points, bands at 78 k-points): 27 s on 16 vCPUs (Intel Xeon).", "The learned potential PET-OMat, relaxations of the shaken end members, with the choice of their supercell (64 atoms): 31 s on 4 vCPUs (AMD EPYC).", "icet and the learned potential PET-OMat, search for a special quasirandom structure, and its relaxation to start DFT from (64 atoms): 27 s on 4 vCPUs (AMD EPYC).", "Together these used 18 vCPU-hours.", "Its runs, timed or not, include those on its pure end members."]}}